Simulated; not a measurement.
{"property": "adsorption energy", "adsorbate": "ClF3", "adsorbate_name": "chlorine trifluoride", "adsorbate_formula": "ClF3", "surface": "bare Ru(0001)", "series": ["Adsorption of fluorinating gases on bare Ru(0001), changing the gas", "Adsorption of the compounds MF3 on bare Ru(0001), changing the central atom M", "Adsorption of ClF3 on the close-packed faces of bare metals, changing the metal", "Adsorption of ClF3 on the metals, nitrides and oxides that meet in selective deposition, changing the surface", "Adsorption of ClF3 on Ru(0001), changing how the surface is ended"], "definition": "The energy of the slab with one adsorbate, less those of the relaxed clean slab and the free adsorbate, so that a negative one means binding. It has no zero-point, thermal or spin–orbit term.", "method": "Plane-wave PAW DFT in our DFT code, with a dipole correction and Gaussian smearing of 0.2 eV, extrapolated to none. r²SCAN+rVV10 relaxed the slabs at a cutoff of 570 eV with a shifted 2×2 mesh, and their energies are single points with a shifted 3×3 mesh. rev-vdW-DF2 and vdW-DF2 each relaxed the lowest structure and its references again, with no search of its own (so a looser form may be lower in it) and with the slab scaled to its own lattice, at 510 eV (570 for vdW-DF2). VASP 6.6.1 repeated the main single points at 600 eV, from two starts of the spins and with a free moment. Its slabs had real-space projectors, and each of their starts began with a rough run in RPBE. The free adsorbate is in a box, at Γ with 0.01 eV of smearing. Our DFT code's cutoffs are the middle of a smooth edge, and its single points have its search for lower electronic states. The slab's runs have no spin.", "slab": "The slab was cut from the bulk crystal, with 4 atomic layers. The lowest 2 are held at the bulk's places. Its cell has 64 Ru, and one adsorbate on one side, which is 0.99 per nm².", "search": "The learned potential PET-MAD with D3 and another learned potential proposed poses from 208 starts and 48 further moves. DFT took a few steps in 7 trials, and went on to relax 4. The search was for the whole molecule, and didn't look for its reactions, whose products may lie much lower. Starts were put in contact, so a barrier may lie between the gas and a structure here.", "known_errors": "Against 21 measured energies of atoms, CH₃, CO and NO on late transition metals, most at a higher coverage than ours, r²SCAN+rVV10 failed our check. It missed them by 0.55 eV on average (23% of their mean), always binding too strongly, and changes between like cases by 0.14 eV (38%). The other methods' errors in the energies were 20% in rev-vdW-DF2, 8% in vdW-DF2 and 8% in RPBE. For CO and NO alone r²SCAN+rVV10's error was 51%, and it put CO on another site on 4 of 5 metals where it is measured on top. None of those adsorbates had Cl or F. Against the RPA on its own structures, on Cu, Ru, Mo and TiN, r²SCAN+rVV10 bound molecules more strongly by 0.42 eV on average (44%, in 38 cases), and atoms and radicals by 0.45 eV (12%, in 17). rev-vdW-DF2 did so by 21% and 13%. In 70 random cases, two searches that were at least as thorough as this one differed by over 0.05 eV in five (by up to 1.2 eV, or about 50%), and in a sixth only one of them found a minimum with the molecule whole. So a lower structure is missed in a few per cent or more. In 25 cases, 1.3 to 2 times the area moved the energy by 0.02 eV on average (1%), and 0.19 at most. On ten metallic faces two more held layers moved CO's and O's energies by 0.06 eV on average (2%), and by 0.13 at most.", "outcome": "No start stayed whole when DFT relaxed it, even one that began with no bond to the surface, so there is no value for the whole adsorbate. The rest is for the lowest product of those starts or of the same at other sites, which needn't be the lowest that there is.", "energy_of_that_product_eV": {"r²SCAN+rVV10": -10.51, "rev-vdW-DF2": -9.48, "vdW-DF2": -9.45, "r²SCAN+rVV10 in VASP": -10.52}, "agreement": "The 3 functionals agree on the sign. They span 1.06 eV, or 10% of r²SCAN+rVV10's value.", "in_r²SCAN+rVV10": {"geometry": {"about": "A bond here is a distance within 0.4 Å of the sum of two covalent radii, or 0.3 Å with H.", "binding": "It is split into Cl (bonded to the surface's Ru) and 3 × F (bonded to the surface's Ru). Within the adsorbate 3 Cl–F bonds opened.", "bonds_to_the_surface": {"adsorbate Cl (which had bonds to 3 F) to surface Ru": {"ang": [2.45, 2.48, 2.48], "bond_index_ICOBI": [0.29, 0.27, 0.27]}, "adsorbate F (which had bonds to 1 Cl) to surface Ru": {"ang": [2.22, 2.22, 2.23, 2.23, 2.25, 2.25, 2.26, 2.26, 2.29], "bond_index_ICOBI": [0.18, 0.18, 0.17, 0.17, 0.17, 0.16, 0.16, 0.16, 0.15]}}, "height_of_its_lowest_F_over_the_outermost_Ru_ang": 1.64, "largest_move_in_the_slab_but_for_H_ang": {"Ru": 0.05}, "shortest_distance_to_its_periodic_images_ang": 4.11}, "rVV10's_term_within_the_whole_eV": -0.41, "bader_charges_e": {"net_on_the_adsorbate's_atoms": -2.46, "at_its_closest_bonds_before_and_after": {"adsorbate Cl (which had bonds to 3 F)": [1.31, -0.47], "adsorbate F (which had bonds to 1 Cl)": [-0.37, -0.67], "surface Ru": [-0.06, 0.11]}}, "dipole_of_the_free_adsorbate_debye": 0.57, "work_function_clean_and_covered_eV": [5.15, 5.44], "d_band_centre_of_the_clean_site_from_the_fermi_level_eV": {"Ru": -1.59}, "structure": {"about": "In Å, from the slab's nearest atom, with z along the outward normal.", "cell_ang": [[10.788, 0.0, 0.0], [-5.394, 9.343, 0.0], [0.0, 0.0, 27.0]], "adsorbate": ["Cl -2.69 -7.74 1.94", "F 0.05 -10.86 1.65", "F -1.32 -0.70 1.64", "F -6.70 -5.43 1.64"], "nearest_atoms_of_the_slab": ["Ru 0.00 0.00 0.00", "Ru -6.73 -6.92 0.00", "Ru 1.34 -11.64 0.01", "Ru -2.64 0.04 0.00", "Ru 0.05 -9.33 0.00", "Ru -5.38 -4.66 -0.01", "Ru -8.05 -4.64 0.01", "Ru -1.30 -11.61 0.00", "Ru -1.31 -2.29 0.00", "Ru -3.99 -6.96 0.01", "Ru -2.68 -9.29 0.00", "Ru -1.32 -6.96 0.02", "Ru -9.42 -6.96 0.00", "Ru 1.38 -2.32 0.00", "Ru -2.65 -4.61 0.00", "Ru 0.03 -10.86 -2.07"]}}, "as_the_other_functionals_relaxed_it": {"rev-vdW-DF2": {"lattice_longer_by_percent": 0.5, "bond_from_its_Cl_to_Ru_ang": 2.46}, "vdW-DF2": {"lattice_longer_by_percent": 3.6, "bond_from_its_Cl_to_Ru_ang": 2.57}}, "orbital_levels_from_the_vacuum_eV": {"about": "An empty level within 1.2 eV of the vacuum is left out.", "r²SCAN+rVV10": {"free_adsorbate": {"highest_filled": -8.42, "lowest_empty": -4.98}}}, "runs_below": "They are those on the slab with its adsorbate, and any that ran out of memory. The references' had like inputs, and are left out with their warnings. The first steps were stopped after six on purpose, which our DFT code can call a failure.", "run_times": ["relaxations with a learned potential, and not DFT (68 atoms): 11 s on one shared H100.", "search for poses with the learned potential PET-MAD-S 1.6.0 and D3 (68 atoms): 1,368 s on 16 vCPUs (AMD EPYC).", "r²SCAN+rVV10 first steps from several poses in our DFT code, 2 runs (68 atoms): 489 to 515 s each on 8 vCPUs (AMD EPYC, Intel Xeon).", "r²SCAN+rVV10 relaxation in our DFT code, 3 runs (68 atoms): 177 to 687 s each on 8 vCPUs (AMD EPYC).", "r²SCAN+rVV10 single point in our DFT code, 2 runs (68 atoms): 391 to 726 s each on 8 vCPUs (AMD EPYC).", "rev-vdW-DF2 relaxation in our DFT code (68 atoms): 121 s on 8 vCPUs (AMD EPYC).", "rev-vdW-DF2 single point in our DFT code (68 atoms): 67 s on 8 vCPUs (AMD EPYC).", "vdW-DF2 relaxation in our DFT code (68 atoms): 152 s on 8 vCPUs (AMD EPYC).", "vdW-DF2 single point in our DFT code (68 atoms): 83 s on 8 vCPUs (AMD EPYC)."]}